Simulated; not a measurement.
{"formula": "PuPt2Si2", "space_group": "P4/nmm", "property": "altermagnetism and spin splitting", "method": {"name": "r²SCAN", "program": "dft", "known_error": "Its classing of a given order agreed with a second analysis for all 137 antiferromagnets in our tests, so it is as sure as the calculated order and structure."}, "notes": ["These values belong to the calculated collinear order, which may well not be the real one, and another order would have others.", "In the calculated order, spins are opposed in half of the Pu–Pu pairs at 4.23 Å and in half at 5.67 Å. The real crystal's pattern can be another.", "The values leave out spin–orbit coupling.", "The remaining notes are on the crystal's structure and ground state.", "A partly filled 5f shell has several states in r²SCAN, and a calculation can end in one that is up to 0.1 eV per atom above the lowest, with another gap and another ranking of the magnetic orders. In our tests, r²SCAN's volumes for metals with moments on plutonium ran from 6% too small to 10% too large.", "The moments on plutonium are the spins alone, without the orbital moment, which opposes the spin and is usually as large or larger. The real moments on plutonium, and their order, may be quite different, and in many such metals they vanish. With five 5f electrons plutonium's real moment is about 1 μB at most, and with six it is zero, so a larger spin here doesn't mean a larger real moment.", "DFT can miss strong correlation in the 5f bands of plutonium, so the real states at the Fermi level may be quite different.", "r²SCAN can give a metal moments that are too large, or that the real one lacks, and can choose the wrong order."], "caution": "The crystal's structure or ground state is in some doubt; see the notes after the results.", "structure": {"origin_choice": 2, "cell": {"a": 4.227, "c": 9.79}, "sites": [["Pu", "2c", 0.25, 0.25, 0.2537], ["Pt", "2a", 0.75, 0.25, 0], ["Pt", "2c", 0.25, 0.25, 0.6212], ["Si", "2b", 0.75, 0.25, 0.5], ["Si", "2c", 0.25, 0.25, 0.8664]], "relaxed_in": "r²SCAN", "starting_structure": "a calculated one from the Materials Project"}, "values": {"is_altermagnet": false, "largest_spin_moment_within_a_sphere_μB": 4.94}, "ground_state": {"method": "r²SCAN", "program": "dft", "energy_above_hull_meV_per_atom": 0, "magnetic_order": "antiferromagnetic"}, "notes_on_the_results": {"notes": ["It isn't an altermagnet, since a translation takes one spin's atoms to the other's, which makes the two spins' bands the same at every k-point. None of the orders that were searched is one.", "The remaining notes are on the crystal's structure and ground state.", "In its magnetic order, a distortion shifts atoms by up to 0.03 Å, which is averaged out in the structure that is given."]}}